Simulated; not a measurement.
{"formula": "Cu2BeSnS4", "space_group": "I-42m", "property": "shifts of the vibrations at Γ with pressure", "method": {"name": "harmonic modes at Γ, from force constants by perturbation theory in r²SCAN, in cells with 1% less and more volume, with the shape and atoms relaxed", "program": "The DFT code, with our own scripts for the modes and their slopes", "known_error": "In our tests on 14 insulators without moments, half of 62 measured slopes, all under 10 cm⁻¹ per GPa, were met within 0.4, and nine in ten within 1.1."}, "notes": ["A Grüneisen parameter is −d ln ν/d ln V, and a slope is that times the frequency over the bulk modulus, both at zero pressure and 0 K.", "In our tests, two codes' Grüneisen parameters differed by up to 0.15 for lines above 170 cm⁻¹, and mostly by up to 0.4 for those from 90 to 150, and none under 90 was compared. For a line near 90 cm⁻¹ that pressure softens fast, they were −5.9 and −4.4.", "Polar modes are taken at their transverse frequencies.", "The values leave out spin–orbit coupling.", "The remaining notes are on the crystal's structure and ground state.", "r²SCAN puts Cu's and Ag's filled d levels too high, so such a compound's gap is typically 0.6 to 1.1 eV too narrow, and can close."], "values": {"highest_mode_slope_cm-1_per_GPa": 12.4, "highest_mode_gruneisen_parameter": 1.88, "least_gruneisen_parameter_of_modes_from_50_cm-1": -0.3, "modes": [{"frequency_cm-1": 84, "symmetry": "E", "allowed_in": "Raman and infrared", "gruneisen_parameter": -0.3, "slope_cm-1_per_GPa": -0.4, "kinetic_energy_and_motion": "Cu 45%, Sn 40%, S 15%"}, {"frequency_cm-1": 92, "symmetry": "B1", "allowed_in": "Raman", "gruneisen_parameter": 1.0, "slope_cm-1_per_GPa": 1.2, "kinetic_energy_and_motion": "Cu 90%"}, {"frequency_cm-1": 116, "symmetry": "E", "allowed_in": "Raman and infrared", "gruneisen_parameter": 1.4, "slope_cm-1_per_GPa": 2.0, "kinetic_energy_and_motion": "Cu 90%"}, {"frequency_cm-1": 125, "symmetry": "B2", "allowed_in": "Raman and infrared", "gruneisen_parameter": 0.2, "slope_cm-1_per_GPa": 0.4, "kinetic_energy_and_motion": "Sn 54%, Cu 27%"}, {"frequency_cm-1": 196, "symmetry": "B2", "allowed_in": "Raman and infrared", "gruneisen_parameter": 2.12, "slope_cm-1_per_GPa": 5.0, "kinetic_energy_and_motion": "S 51%, Cu 39%"}, {"frequency_cm-1": 219, "symmetry": "E", "allowed_in": "Raman and infrared", "gruneisen_parameter": 2.01, "slope_cm-1_per_GPa": 5.3, "kinetic_energy_and_motion": "S 63%, Cu 21%"}, {"frequency_cm-1": 274, "symmetry": "E", "allowed_in": "Raman and infrared", "gruneisen_parameter": 1.64, "slope_cm-1_per_GPa": 5.5, "kinetic_energy_and_motion": "S 85%"}, {"frequency_cm-1": 290, "symmetry": "A2", "allowed_in": "neither Raman nor infrared", "gruneisen_parameter": 1.58, "slope_cm-1_per_GPa": 5.5, "kinetic_energy_and_motion": "S 100%"}, {"frequency_cm-1": 312, "symmetry": "A1", "allowed_in": "Raman", "gruneisen_parameter": 1.35, "slope_cm-1_per_GPa": 5.1, "kinetic_energy_and_motion": "S 100%"}, {"frequency_cm-1": 321, "symmetry": "B1", "allowed_in": "Raman", "gruneisen_parameter": 1.64, "slope_cm-1_per_GPa": 6.4, "kinetic_energy_and_motion": "S 90%"}, {"frequency_cm-1": 327, "symmetry": "A1", "allowed_in": "Raman", "gruneisen_parameter": 1.42, "slope_cm-1_per_GPa": 5.6, "kinetic_energy_and_motion": "S 100%"}, {"frequency_cm-1": 331, "symmetry": "E", "allowed_in": "Raman and infrared", "gruneisen_parameter": 1.3, "slope_cm-1_per_GPa": 5.2, "kinetic_energy_and_motion": "S 82%, Sn 17%"}, {"frequency_cm-1": 348, "symmetry": "B2", "allowed_in": "Raman and infrared", "gruneisen_parameter": 1.25, "slope_cm-1_per_GPa": 5.3, "kinetic_energy_and_motion": "S 87%"}, {"frequency_cm-1": 461, "symmetry": "E", "allowed_in": "Raman and infrared", "gruneisen_parameter": 2.03, "slope_cm-1_per_GPa": 11.3, "kinetic_energy_and_motion": "Be 88%; stretches Be–S"}, {"frequency_cm-1": 544, "symmetry": "B2", "allowed_in": "Raman and infrared", "gruneisen_parameter": 1.88, "slope_cm-1_per_GPa": 12.4, "kinetic_energy_and_motion": "Be 85%; stretches Be–S"}], "bulk_modulus_GPa": 82, "percent_change_of_axes_for_1_percent_of_volume": {"a": 0.33, "c": 0.35}}, "structure": {"cell": {"a": 5.23, "c": 10.712}, "sites": [["Cu", "4d", 0, 0.5, 0.25], ["Be", "2a", 0, 0, 0], ["Sn", "2b", 0, 0, 0.5], ["S", "8i", 0.2243, 0.2243, 0.1255]], "relaxed_in": "r²SCAN", "starting_structure": "a calculated one, made by putting other elements into a structure from the Materials Project or the Crystallography Open Database and relaxing it with the learned potential PET-OMat"}, "ground_state": {"method": "r²SCAN", "program": "dft", "energy_above_hull_meV_per_atom": 26, "magnetic_order": "none"}, "notes_on_the_results": {"notes": ["A separate calculation of its harmonic spectrum, by frozen waves, found no imaginary mode at its own wavevectors."]}, "run_times": {"this_property": ["r²SCAN relaxation in a fixed cell, 5 runs (8 atoms, 245 k-points): from 11 s (1 step) to 20 s (3 steps) on 4 vCPUs (AMD EPYC), summing to 77 s.", "r²SCAN DFPT Γ-point phonons with their ground state, 3 runs (8 atoms, 245 k-points): 22 to 27 s each on 16 vCPUs (AMD EPYC), summing to 72 s.", "Together these used 24 vCPU-minutes."]}}